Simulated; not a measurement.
{"formula": "Sc3RuGa3", "space_group": "C2/m", "property": "relaxed structure and formation energy", "method": {"name": "r²SCAN", "program": "dft", "known_error": "On alloys and other crystals with few anions or none in our tests, it missed measured formation enthalpies by 0.05 eV per atom and volumes by 1.5% on average. Its competing phases and elements may have used any of our builds. Put on one zero, their energies agreed within 0.13 meV per atom in nine of ten, but about one magnetic run in fifty ended in another state."}, "notes": ["DFT took every step of the relaxation. No distortion of lower symmetry was looked for, except any that an order of spins or orbitals brings, so the crystal may be unstable against one.", "The hull is built from a list of measured and predicted phases of these elements, in the same method. Most of those were relaxed by a learned potential and then loosely by DFT, which in a few left the potential's cell as it was.", "In our tests the cohesive energies of 22 transition metals missed by 0.4 eV per atom on average, and a compound carries its elements' errors in proportion.", "The states at the Fermi level are averaged over about 0.1 eV.", "A label such as Sc1 counts that element's sites, in the structure's order.", "The formation energy is relative to hcp Sc (ferromagnetic in r²SCAN, unlike the real metal; the moments lower that metal by about 40 meV per Sc atom), hcp Ru and α-Ga.", "Our list of phases has no other structure of this formula, so none was compared."], "caution": "Some of these results are doubtful; see the notes after them.", "structure": {"cell": {"a": 10.466, "b": 3.667, "c": 14.262, "beta": 107.05}, "sites": [["Sc", "4i", 0.0258, 0, 0.3793], ["Sc", "4i", 0.117, 0, 0.9235], ["Sc", "4i", 0.2377, 0, 0.2393], ["Ru", "4i", 0.2747, 0, 0.6228], ["Ga", "4i", 0.3644, 0, 0.4666], ["Ga", "4i", 0.3925, 0, 0.9258], ["Ga", "4i", 0.4838, 0, 0.7758]], "relaxed_in": "r²SCAN", "before_relaxation": {"source": "a calculated one from the Alexandria database", "space_group": "C2/m", "cell": {"a": 10.584, "b": 3.427, "c": 14.975, "beta": 105.77}, "sites": [["Sc", "4i", 0.0109, 0, 0.3742], ["Sc", "4i", 0.126, 0, 0.9256], ["Sc", "4i", 0.2361, 0, 0.2335], ["Ru", "4i", 0.2809, 0, 0.6335], ["Ga", "4i", 0.3586, 0, 0.4746], ["Ga", "4i", 0.3949, 0, 0.9271], ["Ga", "4i", 0.4902, 0, 0.7796]]}}, "values": {"formation_energy_eV_per_atom": -0.633, "energy_above_hull_meV_per_atom": 69, "cohesive_energy_eV_per_atom": 4.48, "band_gap_eV": 0.0, "states_at_fermi_level_per_eV_per_atom": 0.59, "unenhanced_sommerfeld_coefficient_mJ_per_K2_per_mol_of_atoms": 1.39, "density_g_per_cm3": 5.65, "volume_Å3_per_atom": 18.69, "magnetic_order": "none", "dimensions_of_bonding": 3, "is_polar": false, "nearest_neighbours_Å": {"Ru–Ga": 2.45, "Ga–Ga": 2.59, "Sc–Ru": 2.72, "Sc–Ga": 2.83}, "neighbours": {"Sc1": "3 Ru (2 at 2.79 and 1 at 3.14 Å), 6 Ga (2 at 2.83, 2 at 2.85 and 2 at 3.00 Å) and 6 Sc at 3.39 to 3.67 Å [1 more Ga at 3.39 Å]", "Sc2": "7 Ga at 2.83 to 2.99 Å and 8 Sc at 3.51 to 3.76 Å", "Sc3": "2 Ru at 2.72 Å, 6 Ga at 2.91 to 3.12 Å and 8 Sc at 3.39 to 3.76 Å", "Ru": "4 Ga (2 at 2.45, 1 at 2.60 and 1 at 2.66 Å) and 5 Sc (2 at 2.72, 2 at 2.79 and 1 at 3.14 Å)", "Ga1": "3 Ru (2 at 2.45 and 1 at 2.66 Å), 1 Ga at 2.72 Å and 5 Sc (2 at 2.83, 2 at 3.00 and 1 at 3.12 Å)", "Ga2": "2 Ga at 2.59 and 2.60 Å and 7 Sc at 2.85 to 2.99 Å", "Ga3": "1 Ga at 2.59 Å, 1 Ru at 2.60 Å and 7 Sc at 2.83 to 2.99 Å"}, "shortest_distances_of_other_pairs_Å": {"Ru–Ru": 3.67}, "lowest_mixture_of_other_formulas": [{"formula": "Sc2RuGa3", "space_group": "P6_3/mmc", "share_of_atoms": 0.429, "formation_energy_eV_per_atom": -0.709, "structure_is_by_analogy": true}, {"formula": "Sc3RuGa2", "space_group": "P4/mmm", "share_of_atoms": 0.429, "formation_energy_eV_per_atom": -0.701, "structure_is_from": "OQMD"}, {"formula": "ScGa", "space_group": "Cmcm", "share_of_atoms": 0.143, "formation_energy_eV_per_atom": -0.683, "structure_is_from": "the Materials Project"}], "energy_above_that_mixture_meV_per_atom": 69, "lower_form_from_a_second_start": {"space_group": "C2/m", "cell": {"a": 10.286, "b": 4.005, "c": 13.556, "beta": 109.32}, "sites": [["Sc", "4i", 0.0334, 0, 0.381], ["Sc", "4i", 0.1059, 0, 0.9248], ["Sc", "4i", 0.2367, 0, 0.2336], ["Ru", "4i", 0.2659, 0, 0.5982], ["Ga", "4i", 0.3706, 0, 0.4535], ["Ga", "4i", 0.3876, 0, 0.9244], ["Ga", "4i", 0.4731, 0, 0.7695]]}}, "notes_on_the_results": {"notes": ["Started from a learned potential's guess instead, DFT relaxes the crystal into another form, with space group C2/m and 18.82 Å³ per atom, which is 3 meV per atom lower.", "Neighbours in that form: Sc1 has 4 Ru (2 at 2.82, 1 at 3.12 and 1 at 3.18 Å), 7 Ga at 2.84 to 3.28 Å and 4 Sc (1 at 3.34, 1 at 3.51 and 2 at 3.64 Å). Sc2 has 7 Ga (2 at 2.85, 3 at 2.90 and 2 at 3.01 Å) and 6 Sc at 3.44 to 3.68 Å. Sc3 has 6 Ga at 2.84 to 3.00 Å, 2 Ru at 3.04 Å and 6 Sc at 3.34 to 3.68 Å. Ru has 4 Ga (2 at 2.41, 1 at 2.53 and 1 at 2.58 Å) and 6 Sc at 2.82 to 3.18 Å. Ga1 has 3 Ru (2 at 2.41 and 1 at 2.53 Å), 1 Ga at 2.54 Å and 5 Sc (1 at 2.84, 2 at 2.92 and 2 at 2.98 Å). Ga2 has 2 Ga at 2.53 Å (101° apart) and 7 Sc (2 at 2.85, 3 at 2.90 and 2 at 3.01 Å). Ga3 has 1 Ga at 2.53 Å, 1 Ru at 2.58 Å and 7 Sc at 2.84 to 3.00 Å. The shortest Ru–Ru distance is 3.26 Å.", "The other values and the later notes are of the crystal, and not of that form.", "No lower state came from starting with parallel or opposed spins."]}, "run_times": {"relaxation_and_ground_state": ["The learned potential PET-MAD, first guess at the structure, which DFT may not use (14 atoms): 34 s on 4 vCPUs (AMD EPYC).", "r²SCAN single point, 6 runs (14 atoms): from 20 s to 31 s (both of those: 144 k-points, light settings) on 4 vCPUs, summing to 2.6 min.", "r²SCAN single point, 19 runs: from 6 s (14 atoms, 160 k-points, light settings) to 36 s (28 atoms, 72 k-points, spin-polarised, light settings) on 16 vCPUs, summing to 5.8 min.", "r²SCAN relaxation, 3 runs (14 atoms): from 8 s (60 k-points, 5 steps) to 44 s (150 k-points, 10 steps) on 16 vCPUs, summing to 70 s.", "r²SCAN single point with band energies (14 atoms, 216 k-points, bands at 253 k-points): 25 s on 16 vCPUs (AMD EPYC).", "Together these used 2.2 vCPU-hours."]}}